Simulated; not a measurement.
{"formula": "Ba2MgAl3Sn4", "space_group": "P-4m2", "property": "orbital make-up of the electronic states", "method": {"name": "r²SCAN, with Löwdin's projections of the states", "program": "our DFT code", "known_error": "In our tests on 61 crystals, our DFT code and VASP agreed within 0.05 eV on a centre and 1 point on a share nine times in ten, but another choice of orbitals often changes a share by 10 to 60% of itself, and typically moves a centre by 0.1 eV, or by 0.3 for an early metal's d and 0.7 for a metal's p."}, "notes": ["Our DFT code projects the states on free atoms' orbitals, made orthogonal by Löwdin's method, and our own script averages over energy, so counts and shares are approximate.", "A shell's centre is the mean energy of the middle 80% of its filled states, over all its element's atoms, and its marks are the means around their 10% and 90% points. Its count includes its share of the bonds, so a formally empty shell has one too.", "Energies are from the Fermi level, and states are counted down to −17 eV. A shell may have gaps between its marks, so its centre is a mean and needn't be a level. Weight in a distant band can pull a mark far out, and the centre too.", "Densities of states are of both spins, and are converged to about 5%, except beside narrow peaks and in dips. Those at the Fermi level are averaged over about 0.1 eV, so beside a steep edge they take in its tail.", "The rest of the states lies in shells that aren't named, such as most elements' outer s, or in no orbital, as between the atoms. Most metals' empty p shells aren't projected on, so their neighbours' counts and shares take in part of that weight.", "The empty d shell of Ba is projected on for the shares, and not for the counts.", "The d shell of Ba is wide enough to take in part of the neighbours' states, so its weight at the Fermi level can be too high.", "These states are calculated without spin–orbit coupling, which would split Ba 5p and Sn 5p."], "values": {"filled_shells": {"Ba 5p": {"electrons_per_atom": 6.0, "centre_eV": -14.44, "lower_mark_eV": -14.5, "upper_mark_eV": -14.1}, "Al 3p": {"electrons_per_atom": 2.2, "centre_eV": -3.83, "lower_mark_eV": -8.6, "upper_mark_eV": -1.1}, "Sn 5s": {"electrons_per_atom": 1.4, "centre_eV": -7.62, "lower_mark_eV": -9.5, "upper_mark_eV": -2.9}, "Sn 5p": {"electrons_per_atom": 3.3, "centre_eV": -2.85, "lower_mark_eV": -6.3, "upper_mark_eV": -0.9}}, "states_at_the_fermi_level_per_eV_per_atom": 0.28, "mean_states_per_eV_per_atom_in_ranges_from_the_fermi_level": {"−1.5 to 0 eV": 0.32, "−0.3 to 0 eV": 0.3, "0 to 0.3 eV": 0.29, "0 to 1.5 eV": 0.5}, "shares_at_the_fermi_level_percent": {"Sn 5p": 31, "Al 3p": 25, "Ba 5d": 16, "Sn 5s": 7, "the rest": 21}, "states_at_the_fermi_level_per_eV_per_atom_of_its_element": {"Ba 5d": 0.22, "Al 3p": 0.24, "Sn 5s": 0.052, "Sn 5p": 0.22}}, "structure": {"cell": {"a": 5.07, "c": 10.88}, "sites": [["Ba", "2g", 0, 0.5, 0.2544], ["Mg", "1a", 0, 0, 0], ["Al", "1b", 0.5, 0.5, 0], ["Al", "2g", 0, 0.5, 0.617], ["Sn", "1c", 0.5, 0.5, 0.5], ["Sn", "1d", 0, 0, 0.5], ["Sn", "2g", 0, 0.5, 0.869]], "relaxed_in": "r²SCAN", "starting_structure": "a calculated one from the Alexandria database"}, "ground_state": {"method": "r²SCAN", "program": "our DFT code", "energy_above_hull_meV_per_atom": 52, "magnetic_order": "none"}, "notes_on_the_results": {"notes": ["Within 1.5 eV of the Fermi level the density of states, per eV and atom and averaged over about 0.1 eV, is highest (0.66) at the upper end of that range. Within 1.5 eV of the Fermi level it is lowest (0.19) at −0.55 eV."]}, "run_times": {"this_property": ["Our DFT code, r²SCAN single point with density of states, 2 runs (10 atoms, 196 k-points, 1,014-point k-mesh for the density of states): 26 s each on 16 vCPUs.", "Of these, the runs added for the analysis of the shells (methods run: r²SCAN) used 6.9 vCPU-minutes.", "Of these, the runs added for the analysis of the Fermi level (methods run: r²SCAN) used 6.9 vCPU-minutes.", "A calculation may also rest on runs that weren't added for it."]}}